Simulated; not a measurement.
{"formula": "ScFe2GaC", "space_group": "Cmcm", "property": "orbital make-up of the electronic states", "method": {"name": "r²SCAN, with Löwdin's projections of the states", "program": "our DFT code", "known_error": "In our tests on 61 crystals, our DFT code and VASP agreed within 0.05 eV on a centre and 1 point on a share nine times in ten, but another choice of orbitals often changes a share by 10 to 60% of itself, and typically moves a centre by 0.1 eV, or by 0.3 for an early metal's d and 0.7 for a metal's p."}, "notes": ["Our DFT code projects the states on free atoms' orbitals, made orthogonal by Löwdin's method, and our own script averages over energy, so counts and shares are approximate.", "A shell's centre is the mean energy of the middle 80% of its filled states, over all its element's atoms, and its marks are the means around their 10% and 90% points. Its count includes its share of the bonds, so a formally empty shell has one too.", "Energies are from the Fermi level, and states are counted down to −12 eV, or −17 for Sc 3d, Ga 4s, Ga 4p and C 2p. A shell may have gaps between its marks, so its centre is a mean and needn't be a level. Weight in a distant band can pull a mark far out, and the centre too.", "Densities of states are of both spins, and are converged to about 5%, except beside narrow peaks and in dips. Those at the Fermi level are averaged over about 0.1 eV, so beside a steep edge they take in its tail.", "The rest of the states lies in shells that aren't named, such as most elements' outer s, or in no orbital, as between the atoms. Most metals' empty p shells aren't projected on, so their neighbours' counts and shares take in part of that weight.", "The d shell of Sc is wide enough to take in part of the neighbours' states, so its weight in the filled states and at the Fermi level can be too high.", "The remaining notes are on the crystal's structure and ground state.", "r²SCAN puts the magnetic metals Cr, Fe and Co too low in energy beside many of their compounds, so one that has been made can seem unstable, most of all where that element is among its competing phases.", "r²SCAN can give a metal moments that are too large, or that the real one lacks, and can choose the wrong order."], "values": {"filled_shells": {"Sc 3d": {"electrons_per_atom": 1.8, "centre_eV": -2.43, "lower_mark_eV": null, "upper_mark_eV": -0.4}, "Fe 3d": {"electrons_per_atom": 6.7, "centre_eV": -2.49, "lower_mark_eV": -4.6, "upper_mark_eV": -0.7}, "Ga 4s": {"electrons_per_atom": 1.3, "centre_eV": -7.19, "lower_mark_eV": -8.7, "upper_mark_eV": -3.1}, "Ga 4p": {"electrons_per_atom": 2.6, "centre_eV": -3.07, "lower_mark_eV": -5.9, "upper_mark_eV": -0.9}, "C 2p": {"electrons_per_atom": 3.4, "centre_eV": -3.58, "lower_mark_eV": -5.0, "upper_mark_eV": -1.2}}, "states_at_the_fermi_level_per_eV_per_atom": 0.47, "mean_states_per_eV_per_atom_in_ranges_from_the_fermi_level": {"−1.5 to 0 eV": 0.76, "−0.3 to 0 eV": 0.57, "0 to 0.3 eV": 0.34, "0 to 1.5 eV": 0.54}, "shares_at_the_fermi_level_percent": {"Fe 3d": 59, "Sc 3d": 16, "Ga 4p": 11, "C 2p": 7, "Ga 4s": 1, "the rest": 5}, "states_at_the_fermi_level_per_eV_per_atom_of_its_element": {"Sc 3d": 0.38, "Fe 3d": 0.71, "Ga 4s": 0.025, "Ga 4p": 0.27, "C 2p": 0.17}}, "structure": {"cell": {"a": 3.35, "b": 10.898, "c": 7.2}, "sites": [["Sc", "4c", 0, 0.4712, 0.25], ["Fe", "8f", 0, 0.1612, 0.0496], ["Ga", "4c", 0, 0.7445, 0.25], ["C", "4a", 0, 0, 0]], "relaxed_in": "r²SCAN", "starting_structure": "a calculated one from the Alexandria database"}, "ground_state": {"method": "r²SCAN", "program": "our DFT code", "energy_above_hull_meV_per_atom": 103, "magnetic_order": "antiferromagnetic"}, "notes_on_the_results": {"notes": ["Part of Sc 3d lies far down, among the s bands, which pull its lower mark down to −7.6 eV, so that isn't given as a value.", "Within 1.5 eV of the Fermi level the density of states, per eV and atom and averaged over about 0.1 eV, is highest (1.17) at the lower end of that range. Within 1.5 eV of the Fermi level it is lowest (0.20) at +0.45 eV."]}, "run_times": {"this_property": ["Our DFT code, r²SCAN single point with density of states (20 atoms, 220 k-points, 1,080-point k-mesh for the density of states, spin-polarised): 3.2 min on 16 vCPUs (Intel Xeon)."]}}